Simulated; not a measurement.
{"formula": "Ca3Ta3MoN8", "space_group": "R-3m", "property": "altermagnetism and spin splitting", "method": {"name": "r²SCAN", "program": "dft", "known_error": "Its classing of a given order agreed with a second analysis for all 137 antiferromagnets in our tests, so it is as sure as the calculated order and structure."}, "notes": ["The values leave out spin–orbit coupling.", "The remaining notes are on the crystal's structure and ground state.", "r²SCAN can give a metal moments that are too large, or that the real one lacks, and can choose the wrong order."], "values": {"is_altermagnet": false, "largest_spin_moment_within_a_sphere_μB": 0.93}, "structure": {"cell": {"a": 6.238, "c": 16.745}, "sites": [["Ca", "9d", 0.5, 0, 0.5], ["Ta", "9e", 0.5, 0, 0], ["Mo", "3a", 0, 0, 0], ["N", "6c", 0, 0, 0.2625], ["N", "18h", 0.1644, 0.8356, 0.5994]], "relaxed_in": "r²SCAN", "starting_structure": "a calculated one from the Alexandria database"}, "ground_state": {"method": "r²SCAN", "program": "dft", "energy_above_hull_meV_per_atom": 91, "magnetic_order": "antiferromagnetic"}, "notes_on_the_results": {"notes": ["In the calculated order, spins are opposed in 2/3 of the Mo–Mo pairs at 6.24 Å and in 2/3 at 6.64 Å. The real crystal's pattern can be another.", "It isn't an altermagnet, since a translation takes one spin's atoms to the other's, which makes the two spins' bands the same at every k-point. None of the orders that were searched is one."]}}